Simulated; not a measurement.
{"formula": "GdSn2", "space_group": "Cmcm", "property": "plasma frequency and Fermi velocity", "method": {"name": "r²SCAN", "program": "The DFT code and BoltzTraP2 26.3.1", "known_error": "In our tests on 28 metals, its plasma frequencies missed the measured ones by 13% in the median and were mostly too high, most of all in the magnets Fe and FeSn, at 1.7 and 2.6 times the measured."}, "notes": ["BoltzTraP2 interpolated the bands from 15888 irreducible k-points. The sums over the Fermi surface are at 300 K, without spin–orbit coupling, averaged over magnetic domains. The plasma frequency is Drude's, unscreened. All electrons are taken to have one mean free path λ, which isn't calculated. Correlations that make electrons heavier are left out.", "These are the figures of the magnetic order that is given, and can change much with that order.", "The remaining notes are on the crystal's structure and ground state.", "r²SCAN can choose the wrong magnetic order in a metal."], "caution": "The crystal's structure or ground state is in some doubt; see the notes after the results.", "values": {"plasma_frequency_eV": 3.93, "rms_fermi_velocity_1e5_m_per_s": 6.43, "resistivity_times_mean_free_path_1e-16_ohm_m2": 22.0, "lowest_plasma_frequency_eV": 3.55, "highest_plasma_frequency_eV": 4.51, "resistivity_times_mean_free_path_along_best_axis_1e-16_ohm_m2": 17.5, "resistivity_times_mean_free_path_along_worst_axis_1e-16_ohm_m2": 25.5}, "structure": {"cell": {"a": 4.433, "b": 16.679, "c": 4.35}, "sites": [["Gd", "4c", 0, 0.1006, 0.25], ["Sn", "4c", 0, 0.4397, 0.25], ["Sn", "4c", 0, 0.7488, 0.25]], "relaxed_in": "r²SCAN", "starting_structure": "a calculated one from the Materials Project"}, "ground_state": {"method": "r²SCAN", "program": "dft", "energy_above_hull_meV_per_atom": 0, "magnetic_order": "antiferromagnetic"}, "notes_on_the_results": {"notes": ["The plasma frequency is 4.51 eV along c, 3.68 along a and 3.55 along b, with a root mean square of 3.93. On their own k-mesh, these sums have 0.38 states per eV and atom at the Fermi level.", "The resistivity times λ is 17.5 × 10⁻¹⁶ Ω m² along c, 24.9 along b and 25.5 along a, with a harmonic mean of 22.0.", "The remaining notes are on the crystal's structure and ground state.", "Learned potentials relaxed some other structures of this formula and put them higher, and DFT didn't calculate them, so one may still be lower."]}, "run_times": {"this_property": ["r²SCAN single point with band energies, 51 runs (12 atoms, 288 k-points, spin-polarised): from 45 s (bands at 122 k-points) to 5.3 min (bands at 636 k-points) on 16 vCPUs, summing to 90 min.", "BoltzTraP2, band interpolation and Boltzmann transport, 4 runs (12 atoms, 16 bands): from 6 s (122 irreducible k-points) to 41 s (2,647 irreducible k-points) on 4 vCPUs (AMD EPYC), summing to 67 s.", "BoltzTraP2, band interpolation and Boltzmann transport, 2 runs (12 atoms, 16 bands): 2.0 min (7,652 irreducible k-points) and 22 min (15,888 irreducible k-points) on 32 vCPUs.", "Together these used 37 vCPU-hours."]}}